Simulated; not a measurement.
{"formula": "SrMgSn2", "space_group": "Pnma", "property": "Bader charges", "method": {"name": "r²SCAN, with Bader's analysis of the density", "program": "our DFT code", "known_error": "In our tests on over 100 crystals, our DFT code's and VASP's mean charges of an element differed by 0.01 e in the median, and by about 0.3 e at most, in perchlorates, where our DFT code's match a calculation with all the electrons."}, "notes": ["Sites are numbered by element in the order of the structure's list, and are given only where an element's atoms differ by 0.05 e or more.", "A Bader charge is not an oxidation state: in a salt it's usually smaller, and in an alloy it also counts how the atoms share the space.", "Our own script averages the atoms' charges, and gives any maximum of the density on a bond between two like atoms of a non-metal or metalloid to those atoms.", "Electrons between the atoms, as in an electride, count as an atom's unless the density has a maximum there.", "The values leave out spin–orbit coupling."], "structure": {"cell": {"a": 8.343, "b": 4.679, "c": 12.256}, "sites": [["Sr", "4c", 0.1491, 0.25, 0.1331], ["Mg", "4c", 0.0133, 0.25, 0.6431], ["Sn", "4c", 0.156, 0.25, 0.8495], ["Sn", "4c", 0.1704, 0.25, 0.4339]], "relaxed_in": "r²SCAN", "starting_structure": "a calculated one from the Alexandria database"}, "values": {"mean_charges_e": {"Sr": 1.38, "Mg": 1.42, "Sn": -1.4}, "charges_of_unlike_sites_e": {"Sn1": -1.46, "Sn2": -1.34}, "mean_basin_volumes_Å3": {"Sr": 22.4, "Mg": 8.7, "Sn": 44.3}}, "ground_state": {"method": "r²SCAN", "program": "our DFT code", "energy_above_hull_meV_per_atom": 69, "magnetic_order": "none"}, "run_times": {"this_property": ["Our DFT code, r²SCAN single point with Bader charges (16 atoms, 180 k-points): 32 s on 16 vCPUs (Intel Xeon)."]}}